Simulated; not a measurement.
{"formula": "SiP2Se6", "space_group": "R3", "property": "band gap", "method": {"name": "HSE06, without phonons or spin–orbit coupling, but for the values that name the coupling", "program": "dft", "known_error": "In our tests on 150 semiconductors to which it gave 1 to 4 eV, HSE06 missed the measured gap by 0.3 eV on average, and was up to about 1 eV too narrow in ionic ones."}, "notes": ["HSE06's band edges were sought on its k-mesh, at points where the ground state's bands lie at or near their edges, and where its own levels pointed to a narrower gap. So a place that symmetry doesn't fix is usually taken from those bands, and is only rough.", "Coordinates of k are in the reciprocal axes of the conventional cell."], "structure": {"cell": {"a": 6.192, "c": 19.781}, "sites": [["Si", "3a", 0, 0, 0], ["P", "3a", 0, 0, 0.2768], ["P", "3a", 0, 0, 0.3874], ["Se", "9b", 0.0062, 0.3055, 0.0821], ["Se", "9b", 0.0055, 0.703, 0.9169]], "relaxed_in": "r²SCAN+rVV10", "starting_structure": "a calculated one from the Alexandria database"}, "values": {"band_gap_eV": 1.78, "gap_type": "indirect", "valence_top_at": "near k = (0.67, −0.37, 0.28)", "conduction_bottom_at": "Γ", "least_direct_gap_eV": 1.86, "least_direct_gap_at": "Γ", "band_gap_with_spin_orbit_eV": 1.76}, "ground_state": {"method": "r²SCAN+rVV10", "program": "dft", "energy_above_hull_meV_per_atom": 12, "band_gap_eV": 1.29, "magnetic_order": "none"}, "notes_on_the_results": {"notes": ["The gap with spin–orbit coupling is HSE06's, less the 0.02 eV that the coupling takes from the gap in r²SCAN on this structure."]}, "run_times": {"this_property": ["HSE06 single point with band energies (9 atoms, 81 k-points, bands at 7 k-points): 39 s on 16 vCPUs (AMD EPYC).", "r²SCAN single point, 2 runs (9 atoms): 8 s (50 k-points) and 15 s (196 k-points) on 4 vCPUs (AMD EPYC).", "r²SCAN single point with band energies, 3 runs (9 atoms, 50 k-points): from 11 s (bands at 18 k-points) to 19 s (bands at 64 k-points) on 4 vCPUs (AMD EPYC), summing to 41 s.", "r²SCAN+SOC single point with band energies (9 atoms, 50 k-points, with a search for the band edges over many further k-points): 22 s on 16 vCPUs (AMD EPYC).", "Together these used 21 vCPU-minutes.", "Of these, the runs added for a study of the band edges with spin–orbit coupling (methods run: r²SCAN, r²SCAN+SOC) used 10 vCPU-minutes.", "A calculation may also rest on runs that weren't added for it."]}}